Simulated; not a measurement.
{"material": "amorphous Ti₂₉Ba₂₇Zr₂₄Hf₂₀ oxide", "family": "amorphous high-κ oxides", "design": {"base": "Hf", "second": "Ti", "second_percent": 29, "third": "Zr", "third_percent": 24, "fourth": "Ba", "fourth_percent": 27, "nitrogen": 0}, "nominal_atomic_percent": {"Ba": 9.89, "Hf": 7.33, "O": 63.37, "Ti": 10.62, "Zr": 8.79}, "method": "One cell of this glass, which learned potentials quenched from the melt and DFT then relaxed. One cell's values scatter about the glass's. Springs kept the hot anions from pairing. So fast a quench leaves more disorder than a real glass has, and the composition may really crystallise or unmix. VASP then calculated the cells in r²SCAN+rVV10 at one k-point, without spin. A cell counts as relaxed if no force is over 0.15 eV/Å. A learned potential proposes how the ions follow a strain or a field, and directions in which it slides are pinned. That can leave one cell's modulus a fifth too high. The moduli are Voigt's averages, an upper bound. Neighbours are counted within 1.32 times the cation's usual distance to its three nearest anions, and their means are over the cations. The mean bond length averages each kind of bond's median. The formation energy is from the elements' crystals and molecules, whose runs had their own cutoff and k-meshes, with no correction. The electrons' responses are plain r²SCAN's. The spectrum is of independent electrons on a finer mesh, with the empty bands raised by HSE06's shift. Tauc's line is fitted where α is 30,000 to 200,000 per cm, and no gap is given where it ends well below the cells' lowest transitions. The index is at 633 nm, from ε∞ in a finite field, with that spectrum's dispersion.", "check_against_measurements": {"summary": "Against measurements on dense films and bulk glasses of oxides and oxynitrides, this method's mean error, and its root-mean-square error in a change, were: density 1% low and 5% (45 cases); Young's modulus 18% low and 21% (29 cases); index 1% high and 3% (34 cases); dielectric constant κ 3% low and 37% (76 cases); Tauc gap 13% low and 23% (31 cases, and 1 with no value). Over amorphous materials of all sorts, they were 1% high and 2% for 50 bond lengths, and 1% high and 13% for 53 coordination numbers. No formation energy or thermal conductivity was compared.", "properties": {"density": {"bar": "met", "least_change_taken_as_resolved": "12%"}, "Young's modulus": {"bar": "missed, with an error in a change of 21% (23% among films), against a bar of 11% and 64% for predicting no change", "least_change_taken_as_resolved": "26%"}, "refractive index": {"bar": "missed, with an error in a change of 4.1% among films, against a bar of 3.5% and 19% for predicting no change", "least_change_taken_as_resolved": "7%"}, "dielectric constant κ": {"bar": "missed, with an error in a change of 37% (45% among films), against a bar of 15% and 90% for predicting no change", "least_change_taken_as_resolved": "57%"}, "Tauc gap": {"bar": "missed, with an error in a change of 23%, against a bar of 9% and 39% for predicting no change", "least_change_taken_as_resolved": "26%"}, "mean bond length": {"bar": "missed, with an error in a change of 2.7% among films, against a bar of 2% and 22% for predicting no change", "least_change_taken_as_resolved": "4%"}, "mean coordination number": {"bar": "missed, with an error in a change of 13% (15% among films), against a bar of 10% and 69% for predicting no change", "least_change_taken_as_resolved": "17%"}}}, "atoms_in_the_cell": {"Ba": 10, "Hf": 8, "O": 64, "Ti": 11, "Zr": 8}, "density_g_per_cm3": 5.806, "youngs_modulus_gpa": 89.376, "mean_coordination": 6.432, "mean_bond_length_angstrom": 2.286, "formation_energy_ev_per_atom": -3.525, "bulk_modulus_gpa": 79.685, "shear_modulus_gpa": 34.033, "failures": [], "structure_from_the_learned_potential": {"cubic_cell_side_angstrom": 11.338, "positions_angstrom": {"Ba": [[1.094, 0.514, 4.831], [0.128, 4.5, 3.994], [10.838, 0.019, 1.305], [4.502, 5.415, 6.689], [5.609, 2.43, 1.293], [3.441, 9.642, 3.37], [1.418, 7.908, 6.461], [6.784, 5.446, 3.702], [7.371, 0.048, 9.79], [6.393, 9.346, 6.275]], "Hf": [[3.587, 11.022, 7.504], [5.813, 9.071, 0.862], [7.739, 3.932, 9.259], [9.046, 8.042, 1.333], [3.307, 6.156, 2.646], [10.793, 6.685, 10.369], [2.642, 5.368, 9.692], [3.423, 11.334, 10.92]], "O": [[2.04, 1.003, 7.252], [6.433, 2.642, 10.06], [10.905, 3.403, 0.951], [1.414, 6.579, 10.841], [10.142, 6.897, 5.852], [8.67, 2.315, 5.77], [7.289, 4.54, 1.269], [4.296, 6.318, 10.506], [0.357, 2.579, 8.22], [4.743, 9.579, 8.367], [5.964, 9.882, 2.825], [2.069, 10.488, 0.893], [7.728, 0.301, 7.08], [1.08, 1.664, 2.513], [5.08, 0.466, 6.368], [2.172, 7.809, 1.903], [7.819, 9.79, 0.886], [3.07, 7.175, 8.461], [1.41, 3.948, 10.537], [5.829, 7.178, 8.076], [10.251, 5.006, 9.322], [2.265, 10.805, 9.302], [8.096, 8.711, 8.243], [9.148, 2.57, 8.584], [10.032, 7.148, 3.159], [3.734, 9.01, 10.819], [9.915, 0.744, 4.095], [4.785, 4.955, 1.788], [9.301, 9.637, 5.811], [4.035, 3.872, 9.712], [7.116, 5.618, 10.167], [7.215, 7.256, 1.518], [1.488, 6.61, 3.941], [1.54, 3.054, 5.536], [2.201, 4.475, 2.25], [8.869, 3.319, 10.905], [11.114, 8.519, 1.216], [6.526, 2.725, 4.297], [0.247, 9.923, 7.603], [0.714, 9.293, 3.927], [0.4, 1.318, 10.555], [10.431, 4.317, 6.52], [0.251, 8.748, 10.082], [7.617, 7.543, 4.852], [6.475, 3.223, 7.618], [6.247, 8.108, 10.44], [2.131, 4.796, 7.8], [9.115, 3.822, 2.993], [5.267, 10.971, 0.341], [3.082, 9.913, 5.936], [8.948, 9.382, 3.08], [7.466, 0.157, 4.527], [4.459, 0.911, 9.21], [10.821, 7.172, 8.308], [9.95, 11.012, 9.429], [3.956, 2.907, 7.179], [4.281, 6.29, 4.333], [3.246, 1.768, 0.482], [10.583, 0.821, 6.731], [8.134, 5.726, 7.848], [7.899, 0.983, 2.005], [9.782, 5.989, 0.753], [9.136, 7.908, 10.492], [4.707, 7.577, 1.673]], "Ti": [[0.517, 7.859, 2.947], [9.093, 0.085, 5.767], [9.245, 8.073, 4.684], [2.05, 2.999, 7.178], [4.906, 2.643, 8.83], [7.611, 10.604, 2.765], [7.329, 7.258, 9.071], [10.059, 2.602, 7.065], [4.445, 8.005, 9.311], [9.121, 4.309, 1.135], [9.88, 5.849, 7.375]], "Zr": [[0.519, 0.375, 8.651], [1.746, 8.653, 0.052], [8.42, 2.071, 3.66], [5.866, 6.028, 0.488], [10.098, 9.186, 8.698], [10.893, 3.138, 10.169], [1.667, 2.917, 1.152], [6.532, 1.761, 6.129]]}}, "structure_relaxed_by_dft": {"cubic_cell_side_angstrom": 11.327, "positions_angstrom": {"Ba": [[1.095, 0.489, 4.837], [0.134, 4.475, 3.969], [10.823, 0.015, 1.324], [4.519, 5.411, 6.69], [5.628, 2.42, 1.279], [3.427, 9.587, 3.38], [1.416, 7.882, 6.457], [6.791, 5.444, 3.69], [7.313, 0.0, 9.74], [6.377, 9.329, 6.271]], "Hf": [[3.586, 10.997, 7.519], [5.796, 9.065, 0.874], [7.737, 3.923, 9.236], [9.028, 8.037, 1.329], [3.312, 6.152, 2.636], [10.773, 6.691, 10.358], [2.64, 5.373, 9.68], [3.425, 11.318, 10.918]], "O": [[2.047, 0.996, 7.258], [6.44, 2.61, 10.031], [10.897, 3.425, 0.939], [1.405, 6.583, 10.815], [10.139, 6.903, 5.848], [8.664, 2.318, 5.766], [7.282, 4.541, 1.252], [4.279, 6.319, 10.5], [0.367, 2.58, 8.214], [4.775, 9.596, 8.407], [5.952, 9.871, 2.827], [2.061, 10.478, 0.906], [7.717, 0.306, 7.068], [1.066, 1.684, 2.518], [5.078, 0.462, 6.4], [2.155, 7.783, 1.889], [7.807, 9.776, 0.884], [3.059, 7.19, 8.469], [1.418, 3.947, 10.519], [5.816, 7.18, 8.085], [10.237, 5.008, 9.308], [2.253, 10.771, 9.308], [8.059, 8.732, 8.243], [9.15, 2.578, 8.564], [10.009, 7.13, 3.151], [3.742, 9.012, 10.831], [9.918, 0.746, 4.098], [4.789, 4.957, 1.791], [9.293, 9.621, 5.825], [4.052, 3.885, 9.681], [7.09, 5.598, 10.144], [7.196, 7.257, 1.534], [1.488, 6.597, 3.939], [1.521, 3.028, 5.534], [2.2, 4.476, 2.232], [8.863, 3.322, 10.886], [11.095, 8.499, 1.203], [6.521, 2.715, 4.272], [0.246, 9.915, 7.587], [0.691, 9.262, 3.922], [0.389, 1.314, 10.552], [10.43, 4.323, 6.499], [0.225, 8.75, 10.072], [7.614, 7.547, 4.857], [6.474, 3.244, 7.6], [6.239, 8.075, 10.453], [2.143, 4.795, 7.78], [9.105, 3.825, 2.989], [5.269, 10.977, 0.35], [3.09, 9.874, 5.955], [8.942, 9.374, 3.074], [7.46, 0.163, 4.523], [4.422, 0.919, 9.214], [10.815, 7.172, 8.299], [9.919, 11.002, 9.415], [3.969, 2.901, 7.15], [4.284, 6.312, 4.329], [3.254, 1.764, 0.492], [10.577, 0.82, 6.726], [8.134, 5.736, 7.846], [7.92, 0.98, 2.0], [9.76, 5.998, 0.747], [9.099, 7.894, 10.465], [4.686, 7.573, 1.682]], "Ti": [[0.508, 7.827, 2.938], [9.082, 0.078, 5.773], [9.246, 8.071, 4.681], [2.062, 2.989, 7.17], [4.913, 2.637, 8.814], [7.605, 10.594, 2.759], [7.333, 7.254, 9.074], [10.068, 2.605, 7.049], [4.452, 7.996, 9.316], [9.12, 4.31, 1.128], [9.88, 5.845, 7.369]], "Zr": [[0.516, 0.364, 8.641], [1.734, 8.652, 0.043], [8.426, 2.068, 3.658], [5.875, 6.025, 0.482], [10.07, 9.183, 8.677], [10.88, 3.136, 10.15], [1.675, 2.915, 1.136], [6.521, 1.767, 6.107]]}}, "run_times": ["melt and quench on the learned potential PET-MAD-S 1.6 (with VASP's single points, to correct its pressure), 6 runs (98 to 101 atoms): 5,873 to 9,004 s each on 4 vCPUs (AMD EPYC).", "r²SCAN+rVV10 relaxation in VASP, 6 runs (98 to 101 atoms): 376 to 1,804 s each on 16 vCPUs (AMD EPYC, Intel Xeon).", "r²SCAN response to a field in VASP, 4 runs (101 atoms): 1,442 to 2,218 s each on 16 vCPUs (AMD EPYC, Intel Xeon).", "r²SCAN+rVV10 force constants in VASP, 4 runs (101 atoms): 359 to 1,220 s each on 16 vCPUs (AMD EPYC, Intel Xeon).", "r²SCAN+rVV10 elastic constants in VASP, 6 runs (98 to 101 atoms): 1,084 to 2,614 s each on 16 vCPUs (AMD EPYC).", "HSE06 levels in VASP, 4 runs (101 atoms): 262 to 633 s each on 16 vCPUs (AMD EPYC, Intel Xeon).", "r²SCAN optical spectrum in VASP, 4 runs (101 atoms): 644 to 1,747 s each on 16 vCPUs (AMD EPYC, Intel Xeon)."]}